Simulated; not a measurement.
{"formula": "Y4ZnGe3", "space_group": "Pmm2", "property": "relaxed structure and formation energy", "method": {"name": "r²SCAN", "program": "dft", "known_error": "On alloys and other crystals with few anions or none in our tests, it missed measured formation enthalpies by 0.05 eV per atom and volumes by 1.5% on average. Its competing phases and elements may have used any of our builds. Put on one zero, their energies agreed within 0.13 meV per atom in nine of ten, but about one magnetic run in fifty ended in another state."}, "notes": ["A learned potential took the relaxation's first steps, and DFT finished it. No distortion of lower symmetry was looked for, except any that an order of spins or orbitals brings, so the crystal may be unstable against one.", "In our tests the cohesive energies of 22 transition metals missed by 0.4 eV per atom on average, and a compound carries its elements' errors in proportion.", "The states at the Fermi level are averaged over about 0.1 eV.", "A label such as Y1 counts that element's sites, in the structure's order.", "The formation energy is relative to hcp Y (ferromagnetic in r²SCAN, unlike the real metal; the moments lower that metal by about 40 meV per Y atom), hcp Zn and diamond Ge.", "Our list of phases has no other structure of this formula, so none was compared."], "structure": {"cell": {"a": 4.015, "b": 4.247, "c": 10.817}, "sites": [["Y", "1a", 0, 0, 0], ["Y", "1b", 0, 0.5, 0.497], ["Y", "1c", 0.5, 0, 0.2761], ["Y", "1d", 0.5, 0.5, 0.7785], ["Zn", "1a", 0, 0, 0.71], ["Ge", "1b", 0, 0.5, 0.2232], ["Ge", "1c", 0.5, 0, 0.5599], ["Ge", "1d", 0.5, 0.5, 0.056]], "relaxed_in": "r²SCAN", "before_relaxation": {"source": "a guess, made by putting other elements into a known structure and scaling its cell", "space_group": "Pmm2", "cell": {"a": 4.004, "b": 4.31, "c": 10.907}, "sites": [["Y", "1a", 0, 0, 0], ["Y", "1b", 0, 0.5, 0.493], ["Y", "1c", 0.5, 0, 0.2773], ["Y", "1d", 0.5, 0.5, 0.7804], ["Zn", "1a", 0, 0, 0.7075], ["Ge", "1b", 0, 0.5, 0.2126], ["Ge", "1c", 0.5, 0, 0.5601], ["Ge", "1d", 0.5, 0.5, 0.0648]]}}, "values": {"formation_energy_eV_per_atom": -0.858, "energy_above_hull_meV_per_atom": 61, "cohesive_energy_eV_per_atom": 4.56, "band_gap_eV": 0.0, "states_at_fermi_level_per_eV_per_atom": 0.48, "unenhanced_sommerfeld_coefficient_mJ_per_K2_per_mol_of_atoms": 1.13, "density_g_per_cm3": 5.75, "volume_Å3_per_atom": 23.06, "magnetic_order": "antiferromagnetic", "kind_of_order_is_decided_in_this_method": true, "net_moment_μB_per_formula_unit": 0.0, "dimensions_of_bonding": 3, "is_polar": true, "nearest_neighbours_Å": {"Zn–Ge": 2.58, "Ge–Ge": 2.7, "Y–Ge": 2.96}, "neighbours": {"Y1": "6 Ge (4 at 2.98 and 2 at 3.22 Å), 1 Zn at 3.14 Å and 6 Y (2 at 3.60 and 4 at 3.78 Å)", "Y2": "5 Ge (1 at 2.96 and 4 at 3.00 Å), 2 Zn at 3.13 Å and 6 Y (2 at 3.65 and 4 at 3.77 Å)", "Y3": "7 Ge (4 at 2.98, 1 at 3.07 and 2 at 3.19 Å) and 6 Y (2 at 3.60 and 4 at 3.77 Å)", "Y4": "3 Ge (1 at 3.00 and 2 at 3.18 Å), 4 Zn at 3.01 Å and 6 Y (2 at 3.65 and 4 at 3.78 Å)", "Zn": "2 Ge at 2.58 Å (102° apart) and 7 Y (4 at 3.01, 2 at 3.13 and 1 at 3.14 Å)", "Ge1 and Ge3": "2 Ge at 2.70 Å and 7 Y at 2.96 to 3.22 Å", "Ge2": "2 Zn at 2.58 Å (102° apart) and 7 Y (4 at 3.00, 1 at 3.07 and 2 at 3.18 Å)"}, "lowest_mixture_of_other_formulas": [{"formula": "Y4Ge3", "space_group": "I-43d", "share_of_atoms": 0.75, "formation_energy_eV_per_atom": -1.013, "structure_is_by_analogy": true}, {"formula": "Y2Zn5Ge", "space_group": "Cmcm", "share_of_atoms": 0.143, "formation_energy_eV_per_atom": -0.537, "structure_is_from": "Alexandria"}, {"formula": "YZnGe", "space_group": "P6_3/mmc", "share_of_atoms": 0.107, "formation_energy_eV_per_atom": -0.776, "structure_is_from": "the Materials Project"}], "energy_above_that_mixture_meV_per_atom": 61}, "notes_on_the_results": {"notes": ["The hull is built from a list of measured and predicted phases of these elements, in the same method. Most of those were relaxed by a learned potential and then loosely by DFT, which in a few left the potential's cell as it was. Unlike the crystal, the competing phases and elements weren't searched for opposed orders of spins that no one atom holds, which could lower some of them.", "Each spin is spread over several atoms or lies between them. The spin density's absolute value adds up to 1.00 μB per formula unit, and the moments within atomic spheres, without their signs, to 0.35. The state that counts as parallel spins has a net moment of 0.62 μB per formula unit. DFT often gives a metal weak moments that the real one lacks, so this one's may not be real."]}, "run_times": {"relaxation_and_ground_state": ["The learned potential PET-MAD, first guess at the structure, which DFT may not use (8 atoms): 8 s on 4 vCPUs (AMD EPYC).", "r²SCAN single point, 7 runs (8 atoms): from 13 s (160 k-points, light settings) to 36 s (160 k-points, spin-polarised, light settings) on 4 vCPUs (AMD EPYC), summing to 2.8 min.", "r²SCAN single point, 5 runs (spin-polarised): from 23 s (16 atoms, 80 k-points, light settings) to 66 s (16 atoms, 96 k-points, light settings) on 16 vCPUs (AMD EPYC), summing to 3.8 min.", "r²SCAN relaxation (8 atoms, 210 k-points, spin-polarised, 5 steps): 31 s on 16 vCPUs (AMD EPYC).", "r²SCAN single point, 17 runs (spin-polarised): from 33 s (8 atoms, 96 k-points, light settings) to 6.0 min (16 atoms, 240 k-points) on 4 vCPUs (Intel Xeon), summing to 39 min.", "r²SCAN single point, 2 runs (16 atoms, 576 k-points, spin-polarised): 5.0 to 8.2 min each on 16 vCPUs (Intel Xeon).", "r²SCAN relaxation (16 atoms, 240 k-points, spin-polarised, 5 steps): 1.7 min on 16 vCPUs (Intel Xeon).", "r²SCAN single point with band energies (16 atoms, 240 k-points, bands at 134 k-points, spin-polarised): 7.6 min on 4 vCPUs (Intel Xeon).", "Together these used 8.4 vCPU-hours."]}}